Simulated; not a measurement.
{"material": "amorphous SiO₂/largely crystalline HfO₂ with an oxide layer of 75% Ta and 25% Sn", "family": "dipole layers between amorphous silica and largely crystalline hafnia", "design": {"dopant": "Ta", "codopant": "Sn", "share": 25}, "added_cations_1e14_per_cm2": {"Sn": 1.81, "Ta": 5.44}, "method": "Learned potentials made this structure. NEP89 quenched the two films, and PET-MAD relaxed them, and then, with every mass set to 25 u, melted the middle of the stack at 5000 K, held it at 3200 K for 4.5 ps, cooled it to 1400 K in 9 ps and then to 100 K, and relaxed it. r²SCAN at 500 eV (PAW, Γ point, dipole correction) then relaxed it for up to 12 steps, towards 0.12 eV/Å. Atoms tagged 0 stayed where the potentials put them, and those tagged 2 moved as one body. The undoped stacks' and crystalline oxides' values were calculated beforehand in the DFT code, with the same PAW files. A threshold shift is the vacuum step of a blank, which is the same stack with a layer of HfO₂, less this stack's.", "check_against_measurements": "This method missed its check: for six elements, differences between mean shifts were 0.32 V off, where 0.25 was allowed and predicting no change gives 0.44. That supports a large change's direction, and not its size. The other quantities are unchecked. No measured shift was compared for Sn.", "limits": "There is no silicon channel, gate metal or fixed charge, and the layer was put at the interface by hand. The potentials have no explicit long-range electrostatics. PET-MAD's energies favour large dipoles more than r²SCAN's do, so it probably exaggerates differences between layers. The slab's free faces can set its gap. The melt's height is fixed by an assumed volume for each oxide, which the added thickness mostly repeats.", "note": "This is one small glass. Its step scatters from glass to glass by 0.6 to 1.2 V, depending on the layer, so only the mean of many is a prediction. A state's shares are as the DFT code divides it among the atoms, and another division would give other shares.", "zero_of_the_shifts": "The blank only adds HfO₂ to HfO₂, which should shift nothing, yet its vacuum step lies 0.26 ± 0.05 V from that of the stack with no layer, for an unknown cause. So the zero of these shifts is unsure by about that much, and those from the blank were mostly more negative than the measured ones. This layer's mean shift is negative from the blank and positive from the stack with no layer, so the calculation doesn't show which way it moves a threshold.", "threshold_shift_of_all_cells_V": {"mean": -0.155, "standard_error": 0.073, "cells": 118, "mean_from_the_stack_with_no_layer": 0.145}, "r2SCAN": {"vacuum_step_hafnia_less_silica_eV": -1.794, "slab_gap_eV": 3.617, "highest_filled_state_shares": {"Si": 0.02, "O": 0.96, "Hf": 0.01, "Ta": 0.02, "Sn": 0.0}, "lowest_empty_state_shares": {"Si": 0.01, "O": 0.51, "Hf": 0.06, "Ta": 0.2, "Sn": 0.22}, "threshold_shift_V": 0.321, "largest_force_left_eV_per_angstrom": 0.045, "dopants": {"Sn": {"effective_coordination_number": 4.81, "oxygen_bond_angstrom": 2.02, "share_of_its_oxygens_on_Si": 0.33, "share_of_its_oxygens_on_Hf": 0.22}, "Ta": {"effective_coordination_number": 5.12, "oxygen_bond_angstrom": 1.952, "share_of_its_oxygens_on_Si": 0.19, "share_of_its_oxygens_on_Hf": 0.56}}, "Si_O_Si_bridges": 43, "oxygens_on_one_Si": 10, "O_O_bonds": 0}, "structure_from_the_learned_potentials": {"cell_angstrom": [10.5, 10.5, 30.0], "elements": "Si Si O O O O O Si O O Si O O O Si O O O Si O O Si Si O O O O Si O O O O Si O Si O Si O Si O O O O O Si O Si Si Si O O Si Si O O O O O O Si O O O O O Si O Si Si O Si O O O O Hf O Hf Hf Hf O O O O O O Hf Hf Hf O O O Hf Hf Hf O O O O O Hf O O O O Hf Hf O O Hf O Hf O O O Hf Hf O O O Hf Hf O O Hf O Hf Hf O Hf O Hf O O O O O O O O O O O O O O Ta O Ta Sn O O O O O O Ta O O Ta O O O O O O Ta O O Ta Sn", "tags": "000111010100000011001001000110110001111011011111100000000101101100010110222122122112112112122112112122221111222212121212121111222122111111112222111111111111111111111111111", "positions_angstrom": [[7.484, 8.54, 6.412], [7.099, 0.85, 6.401], [1.597, 6.34, 6.07], [7.216, 9.596, 14.562], [5.098, 4.764, 12.152], [8.812, 9.196, 11.538], [4.735, 9.194, 9.079], [6.235, 9.178, 13.309], [6.748, 2.186, 5.535], [8.386, 1.132, 11.202], [2.865, 2.581, 6.537], [6.34, 3.605, 7.645], [8.898, 7.745, 6.459], [1.711, 3.65, 6.101], [1.023, 4.974, 6.712], [5.766, 0.5, 7.301], [3.357, 6.536, 11.542], [8.737, 6.753, 10.802], [5.43, 6.338, 6.176], [4.28, 2.982, 5.897], [7.754, 1.983, 13.486], [6.027, 9.98, 8.551], [9.657, 0.68, 8.231], [10.191, 2.338, 14.722], [5.428, 6.012, 7.791], [2.886, 7.628, 8.027], [1.308, 4.886, 8.314], [3.563, 4.947, 11.604], [0.846, 6.609, 10.863], [9.919, 5.189, 6.52], [6.826, 10.406, 9.86], [9.272, 7.46, 13.386], [6.574, 5.019, 8.428], [10.076, 2.051, 9.026], [5.82, 3.424, 6.104], [1.418, 3.112, 10.26], [8.339, 10.234, 10.443], [2.65, 4.201, 12.718], [2.069, 7.51, 11.461], [6.456, 7.503, 5.746], [6.241, 2.543, 11.402], [9.769, 4.632, 9.834], [7.07, 8.876, 7.96], [0.458, 0.297, 16.14], [6.422, 4.138, 11.464], [6.601, 4.779, 10.011], [8.435, 7.734, 12.072], [7.098, 1.381, 12.173], [6.799, 9.9, 16.094], [3.097, 2.569, 8.137], [2.08, 8.963, 5.941], [1.762, 10.338, 6.771], [2.645, 7.499, 6.422], [8.332, 1.097, 7.421], [2.472, 10.2, 8.215], [7.482, 9.965, 5.601], [10.321, 6.966, 8.471], [2.478, 8.698, 10.421], [4.007, 6.961, 5.733], [10.051, 6.239, 9.972], [6.189, 0.064, 12.438], [2.395, 1.121, 6.017], [9.408, 10.001, 9.266], [3.51, 4.423, 10.048], [0.201, 0.15, 7.101], [9.241, 6.435, 7.349], [7.943, 5.784, 8.041], [10.297, 3.148, 10.265], [3.154, 8.936, 8.949], [4.756, 8.728, 13.786], [2.349, 3.752, 9.115], [5.884, 4.93, 5.448], [5.708, 4.234, 22.535], [5.71, 7.734, 22.529], [8.235, 0.741, 22.729], [0.757, 7.88, 20.226], [8.232, 7.739, 22.726], [4.451, 0.734, 24.112], [5.574, 0.666, 20.498], [9.701, 4.236, 24.124], [2.981, 7.731, 22.72], [1.165, 6.993, 18.339], [9.63, 5.07, 19.388], [0.46, 0.747, 22.531], [0.858, 9.521, 18.635], [6.866, 6.657, 14.978], [4.452, 4.232, 24.118], [8.3, 2.032, 19.16], [6.388, 6.844, 16.967], [5.741, 2.486, 24.492], [4.392, 2.426, 17.432], [0.457, 4.234, 22.541], [9.701, 7.737, 24.113], [5.887, 4.093, 20.271], [0.52, 4.202, 20.422], [3.302, 2.48, 24.547], [6.87, 0.521, 18.973], [9.889, 2.482, 20.318], [0.493, 9.489, 24.475], [4.415, 9.663, 20.361], [1.869, 9.485, 23.008], [0.459, 7.733, 22.531], [2.985, 0.737, 22.722], [3.302, 9.482, 24.533], [8.207, 6.431, 17.417], [0.676, 0.78, 20.06], [3.029, 6.087, 18.517], [5.941, 4.881, 16.558], [8.551, 5.992, 24.546], [9.704, 0.738, 24.116], [5.712, 0.744, 22.533], [1.865, 2.484, 23.021], [9.32, 2.064, 17.497], [5.741, 9.485, 24.48], [7.694, 3.849, 15.146], [7.117, 5.987, 23.018], [3.851, 7.677, 15.187], [8.233, 4.238, 22.738], [6.489, 1.019, 16.268], [3.303, 5.987, 24.544], [5.343, 7.864, 20.495], [7.12, 9.489, 23.016], [1.871, 2.469, 20.772], [1.52, 9.587, 20.945], [10.014, 5.866, 17.623], [6.788, 3.303, 18.436], [4.45, 7.732, 24.108], [1.865, 5.982, 23.02], [8.554, 9.488, 24.544], [3.071, 2.814, 18.945], [0.492, 5.989, 24.492], [7.117, 2.488, 23.023], [1.403, 6.034, 20.913], [9.331, 8.039, 19.69], [9.247, 0.172, 19.679], [10.461, 4.238, 16.681], [6.424, 5.947, 20.793], [4.523, 2.345, 20.278], [6.467, 7.948, 18.826], [10.437, 7.618, 16.027], [8.553, 2.487, 24.552], [5.741, 5.986, 24.484], [0.493, 2.484, 24.495], [2.982, 4.233, 22.735], [3.567, 7.226, 19.94], [2.118, 6.14, 15.115], [0.415, 2.374, 16.47], [6.977, 9.38, 20.892], [5.954, 2.865, 16.602], [0.413, 6.766, 14.167], [10.14, 4.955, 13.898], [1.675, 7.887, 13.0], [4.48, 5.812, 14.468], [4.303, 4.612, 19.15], [6.85, 7.916, 12.451], [2.174, 3.042, 15.853], [0.858, 9.156, 16.795], [5.61, 8.766, 16.354], [4.177, 6.755, 17.051], [6.327, 4.991, 14.423], [9.814, 3.057, 11.828], [7.443, 4.601, 12.688], [1.81, 4.382, 18.793], [7.984, 9.455, 17.192], [7.06, 2.485, 20.9], [1.486, 1.667, 18.318], [7.973, 9.245, 19.134], [2.532, 8.881, 16.096], [5.019, 3.348, 14.867], [9.121, 3.388, 13.611], [3.073, 4.324, 14.66]]}, "structure_after_r2SCAN": {"cell_angstrom": [10.5, 10.5, 30.0], "elements": "Si Si O O O O O Si O O Si O O O Si O O O Si O O Si Si O O O O Si O O O O Si O Si O Si O Si O O O O O Si O Si Si Si O O Si Si O O O O O O Si O O O O O Si O Si Si O Si O O O O Hf O Hf Hf Hf O O O O O O Hf Hf Hf O O O Hf Hf Hf O O O O O Hf O O O O Hf Hf O O Hf O Hf O O O Hf Hf O O O Hf Hf O O Hf O Hf Hf O Hf O Hf O O O O O O O O O O O O O O Ta O Ta Sn O O O O O O Ta O O Ta O O O O O O Ta O O Ta Sn", "tags": "000111010100000011001001000110110001111011011111100000000101101100010110222122122112112112122112112122221111222212121212121111222122111111112222111111111111111111111111111", "positions_angstrom": [[7.484, 8.54, 6.412], [7.099, 0.85, 6.401], [1.597, 6.34, 6.07], [7.267, 9.619, 14.441], [5.124, 4.807, 12.136], [8.832, 9.262, 11.565], [4.735, 9.194, 9.079], [6.254, 9.216, 13.21], [6.748, 2.186, 5.535], [8.39, 1.183, 11.146], [2.865, 2.581, 6.537], [6.34, 3.605, 7.645], [8.898, 7.745, 6.459], [1.711, 3.65, 6.101], [1.023, 4.974, 6.712], [5.766, 0.5, 7.301], [3.39, 6.584, 11.535], [8.777, 6.809, 10.765], [5.43, 6.338, 6.176], [4.28, 2.982, 5.897], [7.789, 2.014, 13.45], [6.027, 9.98, 8.551], [9.657, 0.68, 8.231], [10.288, 2.369, 14.617], [5.428, 6.012, 7.791], [2.886, 7.628, 8.027], [1.308, 4.886, 8.314], [3.585, 4.992, 11.572], [0.892, 6.562, 10.841], [9.919, 5.189, 6.52], [6.835, 10.406, 9.851], [9.259, 7.465, 13.356], [6.574, 5.019, 8.428], [10.076, 2.051, 9.026], [5.82, 3.424, 6.104], [1.434, 3.115, 10.25], [8.346, 10.26, 10.434], [2.671, 4.248, 12.682], [2.075, 7.521, 11.429], [6.456, 7.503, 5.746], [6.248, 2.584, 11.383], [9.772, 4.638, 9.826], [7.07, 8.876, 7.96], [0.544, 0.336, 16.044], [6.441, 4.17, 11.445], [6.606, 4.816, 10.004], [8.452, 7.775, 12.034], [7.12, 1.426, 12.137], [6.862, 9.958, 15.966], [3.097, 2.569, 8.137], [2.08, 8.963, 5.941], [1.762, 10.338, 6.771], [2.645, 7.499, 6.422], [8.332, 1.097, 7.421], [2.472, 10.2, 8.215], [7.482, 9.965, 5.601], [10.321, 6.966, 8.471], [2.462, 8.719, 10.408], [4.007, 6.961, 5.733], [10.077, 6.239, 9.96], [6.195, 0.119, 12.377], [2.395, 1.121, 6.017], [9.415, 10.0, 9.264], [3.518, 4.458, 10.025], [0.201, 0.15, 7.101], [9.241, 6.435, 7.349], [7.943, 5.784, 8.041], [10.315, 3.154, 10.243], [3.154, 8.936, 8.949], [4.777, 8.784, 13.689], [2.358, 3.76, 9.106], [5.884, 4.93, 5.448], [5.846, 4.32, 22.389], [5.849, 7.82, 22.383], [8.374, 0.826, 22.584], [0.873, 7.968, 20.088], [8.371, 7.825, 22.58], [4.59, 0.82, 23.967], [5.696, 0.75, 20.354], [9.84, 4.322, 23.979], [3.12, 7.817, 22.574], [1.274, 7.09, 18.193], [9.756, 5.185, 19.284], [0.599, 0.833, 22.385], [0.98, 9.608, 18.53], [6.875, 6.745, 14.866], [4.591, 4.318, 23.972], [8.413, 2.111, 19.03], [6.487, 6.91, 16.864], [5.88, 2.572, 24.346], [4.508, 2.474, 17.317], [0.596, 4.32, 22.396], [9.84, 7.823, 23.968], [5.996, 4.171, 20.121], [0.642, 4.285, 20.28], [3.44, 2.566, 24.401], [6.983, 0.602, 18.824], [10.015, 2.568, 20.166], [0.632, 9.575, 24.33], [4.553, 9.744, 20.223], [2.008, 9.571, 22.862], [0.598, 7.819, 22.385], [3.124, 0.823, 22.576], [3.441, 9.568, 24.388], [8.303, 6.448, 17.261], [0.788, 0.856, 19.934], [3.12, 6.165, 18.421], [6.015, 4.955, 16.457], [8.69, 6.078, 24.4], [9.843, 0.824, 23.97], [5.851, 0.83, 22.387], [2.004, 2.57, 22.875], [9.383, 2.114, 17.346], [5.879, 9.571, 24.334], [7.726, 3.904, 15.056], [7.256, 6.073, 22.872], [3.931, 7.76, 15.135], [8.371, 4.323, 22.592], [6.569, 1.074, 16.132], [3.441, 6.073, 24.398], [5.465, 7.944, 20.356], [7.258, 9.575, 22.871], [2.001, 2.545, 20.632], [1.642, 9.666, 20.816], [10.119, 5.926, 17.492], [6.893, 3.383, 18.309], [4.589, 7.818, 23.962], [2.003, 6.067, 22.874], [8.693, 9.574, 24.398], [3.185, 2.887, 18.802], [0.63, 6.075, 24.346], [7.256, 2.574, 22.877], [1.552, 6.115, 20.756], [9.448, 8.122, 19.537], [9.362, 0.261, 19.531], [10.557, 4.272, 16.601], [6.542, 6.023, 20.643], [4.643, 2.42, 20.136], [6.591, 8.023, 18.696], [10.491, 7.678, 15.935], [8.692, 2.573, 24.406], [5.88, 6.072, 24.339], [0.632, 2.57, 24.349], [3.12, 4.319, 22.59], [3.698, 7.312, 19.818], [2.147, 6.197, 15.068], [0.508, 2.401, 16.366], [7.116, 9.47, 20.751], [6.064, 2.929, 16.473], [0.434, 6.808, 14.098], [10.18, 4.994, 13.848], [1.648, 7.938, 12.94], [4.503, 5.88, 14.402], [4.399, 4.686, 19.032], [6.853, 7.951, 12.347], [2.271, 3.088, 15.785], [0.938, 9.196, 16.699], [5.668, 8.839, 16.251], [4.281, 6.82, 16.974], [6.343, 5.069, 14.329], [9.835, 3.067, 11.804], [7.487, 4.647, 12.628], [1.916, 4.451, 18.654], [8.063, 9.509, 17.047], [7.184, 2.568, 20.762], [1.575, 1.75, 18.188], [8.087, 9.33, 18.988], [2.613, 8.965, 16.003], [5.066, 3.427, 14.782], [9.16, 3.425, 13.569], [3.109, 4.404, 14.606]]}, "run_times": ["melt and quench of 2 cells with the learned potential PET-MAD, 64 runs (171 atoms): 2,475 to 5,397 s each on 4 vCPUs (AMD EPYC, Intel Xeon).", "r²SCAN relaxation, 128 runs (171 atoms): 139 to 2,448 s each on 16 vCPUs (AMD EPYC, Intel Xeon).", "HSE06 single point, 4 runs (171 atoms): 484 to 1,053 s each on 16 vCPUs (AMD EPYC, Intel Xeon)."]}